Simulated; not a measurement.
{"formula": "CaGa2P2", "space_group": "P6_3/mmc", "property": "point defect", "of": {"defect": "O on P's site"}, "method": {"name": "r²SCAN supercell at one k-point, searched from several starting structures in PBEsol, corrected for its size, and set against HSE06's band edges", "program": "VASP 6.6.1, with our DFT code for the band edges and the permittivity, and pydefect 0.10.1 for the correction", "known_error": "Twenty donors' levels were 0.15 eV from measured ones on average, but the seven deeper than 0.1 eV were 0.4 off and the worst 1.4; formation energies were 0.5 eV off for Schottky and Frenkel pairs, nearly all in halides, and a like calculation of neutral oxygen vacancies was 0.8 eV off."}, "notes": ["Charges from +1 to −3 were calculated, in a supercell of 70 atoms whose images lie 10.2 Å apart. There, at one mean-value k-point, away from Γ, VASP relaxed 22 defect structures with PBEsol, and then, with r²SCAN, the best at each charge that the defect held. A relaxation stops, often at its first step in the second functional, once it is predicted to gain under 4 meV more in the first or 8 meV in the second, and that gain is counted. One that runs out of steps may have up to 50 meV left. The size correction (after Kumagai and Oba) uses a static permittivity of 15.1 to 18.1 by axis.", "O₂ is taken as no richer than at 1000 K and 1 bar, and all else is at 0 K.", "Only the nearest neighbours are listed, so longer bonds may be left out."], "caution": "The crystal's structure or ground state is in some doubt; see the notes after the results.", "structure": {"cell": {"a": 3.84, "c": 16.398}, "sites": [["Ca", "2a", 0, 0, 0], ["Ga", "4f", "1/3", "2/3", 0.1754], ["P", "4f", "1/3", "2/3", 0.6155]], "relaxed_in": "r²SCAN", "starting_structure": "a calculated one from the Materials Project"}, "values": {"host_band_gap_eV": 0.76, "stable_charges": [0, -1, -3], "further_charges_may_be_stable": true, "transition_levels": [{"charges": "0/-1", "above_valence_band_eV": 0.01, "below_conduction_band_eV": 0.75, "kind": "shallow acceptor"}, {"charges": "-1/-3", "above_valence_band_eV": 0.33, "below_conduction_band_eV": 0.43}], "formation_energy_with_fermi_level_at_valence_band_top_eV": {"+1": 2.69, "0": 2.51, "-1": 2.52, "-3": 3.17}, "formation_energy_with_fermi_level_in_mid_gap_eV": 2.03, "growth_for_these_energies": {"favours_the_defect": "most", "chemical_potentials_from_elements_at_0_K_eV": {"O": -4.47, "P": -1.02}, "in_equilibrium_with": ["solid CaGa₄ from the Materials Project", "solid GaP from the Materials Project", "solid CaO from the Materials Project"]}}, "ground_state": {"method": "r²SCAN", "program": "our DFT code", "energy_above_hull_meV_per_atom": 0, "magnetic_order": "none"}, "notes_on_the_results": {"notes": ["Aligned by the mean electrostatic potential, HSE06's valence-band top lies 0.16 eV below r²SCAN's, and its conduction-band bottom 0.15 eV above r²SCAN's, whose gap is 0.45 eV with the supercell's settings. Unless it is said below, a deep level stays put while those edges move, so its depth changes by that edge's shift.", "The level (0/−1) is shallow: no deeper state of its hole was found by a search that began in PBEsol, and a hydrogen-like model with a calculated band mass of 0.19 free-electron masses binds it by roughly 0.01 eV. The level (−1/−3) is where those two charges cross, but the charge −2 may be stable between them, since its hole might trap itself in so polar a crystal, and no distortion that would trap it was calculated. The charge of −1 may not be stable at all, since the state at a charge of −2 may lie lower. No positive state was found to be stable in the gap (though the crossing (+1/−1) lies only 0.08 eV inside the valence band).", "At a charge of −1, it has 1 Ga at 1.94 Å and 3 Ca at 2.22 to 2.98 Å, where P had 3 Ga at 2.43 Å and 3 Ca at 2.92 Å (of which 2 Ga are now 2.98 Å away), and lies 1.0 Å off the site. At a charge of −3, it has 1 Ga at 1.99 Å and 3 Ca at 2.16 to 2.25 Å, where P had 3 Ga at 2.43 Å and 3 Ca at 2.92 Å (of which 2 Ga are now 3.32 Å away), and lies 1.2 Å off the site, and one Ga atom has moved 1.9 Å towards the defect's site.", "At a charge of +1 it or the atoms near it can rearrange, but the best such structure that was found misses being stable by 0.18 eV where it comes nearest: it has 2 Ga at 2.07 to 2.10 Å and 3 Ca at 2.40 to 2.91 Å, where P had 3 Ga at 2.43 Å and 3 Ca at 2.92 Å (of which 1 Ga is now 3.30 Å away), and lies 0.5 Å off the site.", "These further numbers aren't settled. A state at a charge of −2 isn't counted, since a carrier might trap itself more deeply. If it is counted, then by r²SCAN's own states, at +1, 0, −1, −2 and −3, the metastable (−2/−3) lies 0.26 eV above the valence-band top.", "The remaining notes are on the crystal's structure and ground state.", "In r²SCAN, a gap as narrow as this crystal's is often half the real one, or less."]}, "run_times": {"this_property": ["Our DFT code, r²SCAN single point (10 atoms, 72 k-points): 7 s on 4 vCPUs (Intel Xeon Platinum 8488C).", "Our DFT code, HSE06 single point with band energies (10 atoms, 98 k-points, bands at 1 k-point): 38 s on 16 vCPUs (Intel Xeon).", "Our DFT code, r²SCAN single point with band energies (10 atoms, 128 k-points, bands at 4 k-points): 11 s on 4 vCPUs (Intel Xeon Platinum 8259CL).", "Our DFT code, r²SCAN DFPT Γ-point phonons, permittivity and Born charges with their ground state (10 atoms, 128 k-points, 784-point k-mesh for the density and further k-points of its own for the field's response): 45 s on 16 vCPUs (AMD EPYC).", "pydefect, finite-size charge corrections, 37 runs: 2 to 6 s each on 4 vCPUs, summing to 1.7 min.", "Its runs, timed or not, include those on the perfect crystal, and any on an element, but not those behind its hull of competing phases."]}}